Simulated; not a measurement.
{"material": "amorphous N₅₅Si₄₅ at 2.443 g/cm³", "family": "covalent amorphous films", "design": {"base": "Si", "second": "N", "second_percent": 55, "third": null, "third_percent": 0, "fourth": null, "fourth_percent": 0, "packing": 81}, "nominal_atomic_percent": {"N": 55.0, "Si": 45.0}, "method": "One cell of this glass, which learned potentials quenched from the melt and DFT then relaxed. One cell's values scatter about the glass's. Springs hindered gas molecules from forming while it was hot, and where there is Si they also hinder any O from bonding to C or H. The density is an input. So fast a quench leaves far more dangling bonds than a real film has, and the composition may really crystallise or unmix. VASP then calculated the cells in r²SCAN+rVV10 at one k-point, without spin. A cell counts as relaxed if no force is over 0.15 eV/Å. A learned potential proposes how the ions follow a strain or a field, and directions in which it slides are pinned. That can leave one cell's modulus a fifth too high. The moduli are Voigt's averages, an upper bound. Neighbours are counted within 0.4 Å of the sum of their covalent radii but not across four-membered rings, and their means are over the atoms other than hydrogen. The mean bond length averages each kind of bond's median, and leaves out bonds to hydrogen. The formation energy is from the elements' crystals and molecules, whose runs had their own cutoff and k-meshes, with no correction. The electrons' responses are plain r²SCAN's. The spectrum is of independent electrons on a finer mesh, with the empty bands raised by HSE06's shift. The index is at 633 nm, from ε∞ in a finite field, with that spectrum's dispersion. A defect's absorption can pull a cell's index below √ε∞.", "check_against_measurements": {"summary": "Against measurements on deposited films, at their measured densities, this method's mean error, and its root-mean-square error in a change, were: Young's modulus 15% high and 31% (9 cases, and 4 with no value); index 31% high and 76% (10 cases, and 7 with no value); dielectric constant κ 4% low and 23% (13 cases, and 1 with no value). Over amorphous materials of all sorts, they were 1% high and 2% for 50 bond lengths, and 1% high and 13% for 53 coordination numbers. The index did no better than predicting no change. No formation energy or thermal conductivity was compared.", "properties": {"Young's modulus": {"bar": "missed, with an error in a change of 31%, against a bar of 22% and 143% for predicting no change", "least_change_taken_as_resolved": "37%"}, "dielectric constant κ": {"bar": "missed, with an error in a change of 23%, against a bar of 15% and 40% for predicting no change", "least_change_taken_as_resolved": "27%"}, "mean bond length": {"bar": "missed, with an error in a change of 2.7% among films, against a bar of 2% and 22% for predicting no change", "least_change_taken_as_resolved": "4%"}, "mean coordination number": {"bar": "missed, with an error in a change of 13% (15% among films), against a bar of 10% and 69% for predicting no change", "least_change_taken_as_resolved": "17%"}}, "failed": {"refractive index": "an error in a change of 76%, against a bar of 3.5% and 18% for predicting no change"}}, "atoms_in_the_cell": {"N": 54, "Si": 44}, "density_g_per_cm3": 2.443, "youngs_modulus_gpa": 161.435, "mean_coordination": 3.286, "mean_bond_length_angstrom": 1.784, "formation_energy_ev_per_atom": -0.872, "pressure_gpa": -9.365, "static_dielectric_constant": 8.19, "refractive_index": 1.947, "bulk_modulus_gpa": 79.718, "shear_modulus_gpa": 69.435, "electronic_dielectric_constant": 4.47, "hse06_gap_between_levels_at_gamma_ev": 1.108, "failures": [], "structure_from_the_learned_potential": {"cubic_cell_side_angstrom": 11.063, "positions_angstrom": {"N": [[2.219, 5.839, 8.566], [9.481, 5.295, 3.509], [8.997, 5.09, 0.806], [9.199, 7.694, 10.564], [6.982, 1.329, 10.188], [7.767, 10.057, 6.082], [1.458, 0.34, 7.51], [4.319, 1.791, 9.753], [3.437, 10.651, 2.023], [10.182, 0.413, 5.749], [10.134, 9.492, 3.936], [6.056, 10.886, 8.097], [8.924, 7.552, 5.625], [10.672, 1.21, 2.709], [10.837, 2.7, 7.243], [5.159, 4.272, 5.547], [3.165, 7.586, 5.643], [2.538, 2.44, 5.933], [7.116, 4.58, 3.443], [4.851, 10.279, 10.637], [6.573, 3.365, 8.404], [0.422, 5.818, 10.692], [7.368, 6.934, 1.83], [4.165, 4.294, 2.774], [1.68, 1.136, 0.441], [8.238, 0.385, 3.644], [0.64, 9.917, 1.965], [9.044, 2.713, 4.749], [10.355, 6.217, 7.829], [4.311, 4.619, 9.293], [8.423, 1.282, 7.629], [4.071, 7.404, 10.454], [6.904, 8.986, 3.768], [5.255, 6.668, 3.749], [8.595, 9.47, 1.573], [2.034, 2.83, 8.825], [2.469, 4.953, 4.856], [1.312, 5.27, 2.341], [7.687, 7.049, 8.101], [1.877, 2.623, 3.134], [6.324, 0.359, 1.74], [0.316, 9.001, 6.395], [0.04, 3.313, 0.87], [9.244, 3.057, 9.751], [0.487, 6.951, 4.491], [5.987, 7.828, 6.173], [5.444, 8.773, 1.533], [8.076, 4.897, 6.256], [10.441, 7.275, 1.872], [8.407, 2.383, 1.534], [5.7, 3.255, 0.448], [2.737, 3.678, 0.407], [6.864, 8.44, 10.39], [1.454, 0.109, 4.606]], "Si": [[7.869, 10.605, 7.808], [5.469, 0.45, 9.659], [3.432, 3.978, 6.033], [8.987, 10.628, 4.935], [5.991, 6.722, 7.673], [10.042, 6.47, 0.316], [10.542, 8.198, 5.27], [10.953, 6.113, 3.084], [7.865, 2.268, 8.953], [0.651, 10.603, 6.331], [5.421, 10.618, 6.549], [5.326, 3.296, 9.66], [4.698, 7.402, 5.174], [10.17, 8.965, 2.155], [4.923, 10.43, 1.32], [10.612, 3.572, 8.726], [9.075, 1.804, 3.148], [1.17, 4.641, 0.691], [3.978, 6.411, 9.154], [9.577, 1.884, 6.359], [2.419, 4.303, 3.262], [8.169, 5.485, 2.315], [1.458, 1.958, 7.4], [2.013, 6.583, 5.086], [0.496, 5.706, 8.874], [7.924, 8.136, 0.634], [6.451, 4.556, 6.956], [0.788, 2.062, 1.749], [8.125, 8.257, 9.23], [0.266, 10.813, 3.437], [9.398, 3.446, 0.449], [5.482, 4.889, 3.888], [8.485, 4.358, 4.63], [2.923, 4.295, 8.311], [8.906, 6.375, 7.013], [2.677, 2.177, 10.341], [7.434, 8.479, 5.396], [7.444, 10.33, 2.624], [6.883, 1.791, 0.832], [6.16, 7.782, 2.724], [4.279, 3.804, 1.173], [2.017, 10.722, 1.293], [5.205, 8.541, 10.827], [2.046, 1.659, 4.532]]}}, "structure_relaxed_by_dft": {"cubic_cell_side_angstrom": 11.063, "positions_angstrom": {"N": [[2.223, 5.838, 8.582], [9.466, 5.304, 3.498], [9.003, 5.09, 0.804], [9.176, 7.692, 10.553], [6.964, 1.361, 10.18], [7.875, 10.034, 6.046], [1.481, 0.341, 7.489], [4.293, 1.826, 9.756], [3.405, 10.723, 2.054], [10.229, 0.451, 5.711], [10.155, 9.482, 3.937], [5.897, 10.981, 8.035], [8.928, 7.532, 5.63], [10.707, 1.197, 2.716], [10.845, 2.689, 7.236], [5.157, 4.295, 5.567], [3.177, 7.539, 5.653], [2.599, 2.403, 5.961], [7.104, 4.59, 3.432], [4.853, 10.317, 10.67], [6.576, 3.392, 8.414], [0.417, 5.813, 10.695], [7.352, 6.941, 1.821], [4.151, 4.3, 2.795], [1.697, 1.168, 0.43], [8.278, 0.374, 3.635], [0.639, 9.927, 1.953], [9.05, 2.726, 4.727], [10.339, 6.183, 7.828], [4.306, 4.632, 9.287], [8.38, 1.305, 7.584], [4.08, 7.429, 10.443], [6.892, 8.99, 3.764], [5.263, 6.675, 3.742], [8.597, 9.462, 1.586], [1.99, 2.84, 8.823], [2.461, 4.917, 4.88], [1.291, 5.243, 2.369], [7.672, 7.017, 8.115], [1.938, 2.561, 3.114], [6.333, 0.375, 1.752], [0.321, 9.032, 6.388], [0.055, 3.303, 0.87], [9.273, 3.054, 9.738], [0.481, 6.934, 4.506], [6.004, 7.806, 6.173], [5.424, 8.802, 1.546], [8.054, 4.9, 6.237], [10.431, 7.279, 1.877], [8.434, 2.38, 1.519], [5.684, 3.251, 0.457], [2.738, 3.719, 0.386], [6.847, 8.435, 10.402], [1.53, 0.032, 4.628]], "Si": [[7.722, 10.679, 7.666], [5.442, 0.489, 9.671], [3.421, 3.929, 6.043], [9.051, 10.625, 4.926], [5.985, 6.731, 7.653], [10.038, 6.482, 0.317], [10.548, 8.197, 5.286], [10.954, 6.111, 3.09], [7.864, 2.28, 8.941], [0.737, 10.625, 6.226], [4.621, 10.724, 6.903], [5.326, 3.309, 9.674], [4.71, 7.403, 5.17], [10.197, 8.988, 2.159], [4.896, 10.475, 1.368], [10.657, 3.539, 8.71], [9.123, 1.782, 3.142], [1.169, 4.64, 0.715], [3.942, 6.405, 9.178], [9.59, 1.896, 6.318], [2.374, 4.207, 3.297], [8.16, 5.492, 2.304], [1.512, 1.968, 7.315], [2.014, 6.547, 5.091], [0.48, 5.683, 8.884], [7.92, 8.147, 0.645], [6.439, 4.56, 6.955], [0.843, 2.085, 1.818], [8.087, 8.26, 9.228], [0.347, 10.823, 3.466], [9.431, 3.443, 0.449], [5.46, 4.889, 3.889], [8.473, 4.359, 4.609], [2.919, 4.28, 8.302], [8.893, 6.363, 7.002], [2.642, 2.198, 10.354], [7.44, 8.493, 5.398], [7.453, 10.336, 2.637], [6.892, 1.803, 0.843], [6.145, 7.793, 2.721], [4.262, 3.811, 1.2], [2.014, 10.7, 1.212], [5.194, 8.58, 10.841], [2.735, 1.343, 4.451]]}}, "run_times": ["melt and quenches on learned NEPs in LAMMPS, and an anneal on PET-MAD-S 1.6, 6 runs (98 to 102 atoms): 5,099 to 6,906 s each on 4 vCPUs (AMD EPYC).", "r²SCAN+rVV10 relaxation in VASP, 6 runs (98 to 102 atoms): 384 to 2,492 s each on 16 vCPUs (AMD EPYC, Intel Xeon).", "r²SCAN response to a field in VASP, 4 runs (98 to 102 atoms): 1,297 to 2,173 s each on 16 vCPUs (AMD EPYC, Intel Xeon).", "r²SCAN response to a field in VASP (again, by damped steps, as the Born charges had missed their sum rule), 4 runs (98 to 102 atoms): 1,870 to 5,010 s each on 16 vCPUs (AMD EPYC, Intel Xeon).", "r²SCAN+rVV10 force constants in VASP, 4 runs (98 to 102 atoms): 773 to 869 s each on 16 vCPUs (AMD EPYC).", "r²SCAN+rVV10 elastic constants in VASP, 6 runs (98 to 102 atoms): 770 to 1,248 s each on 16 vCPUs (AMD EPYC, Intel Xeon).", "HSE06 levels in VASP, 4 runs (98 to 102 atoms): 92 to 218 s each on 16 vCPUs (AMD EPYC, Intel Xeon).", "r²SCAN optical spectrum in VASP, 4 runs (98 to 102 atoms): 347 to 446 s each on 16 vCPUs (AMD EPYC, Intel Xeon)."]}